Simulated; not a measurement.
{"material": "amorphous SiO₂/largely crystalline HfO₂ with an oxide layer of 50% In and 50% Th", "family": "dipole layers between amorphous silica and largely crystalline hafnia", "design": {"dopant": "Th", "codopant": "In", "share": 50}, "added_cations_1e14_per_cm2": {"In": 3.63, "Th": 3.63}, "method": "Learned potentials made this structure. NEP89 quenched the two films, and PET-MAD relaxed them, and then, with every mass set to 25 u, melted the middle of the stack at 5000 K, held it at 3200 K for 4.5 ps, cooled it to 1400 K in 9 ps and then to 100 K, and relaxed it. r²SCAN at 500 eV (PAW, Γ point, dipole correction) then relaxed it for up to 12 steps, towards 0.12 eV/Å. Atoms tagged 0 stayed where the potentials put them, and those tagged 2 moved as one body. The undoped stacks' and crystalline oxides' values were calculated beforehand in the DFT code, with the same PAW files. A threshold shift is the vacuum step of a blank, which is the same stack with a layer of HfO₂, less this stack's.", "check_against_measurements": "This method missed its check: for six elements, differences between mean shifts were 0.32 V off, where 0.25 was allowed and predicting no change gives 0.44. That supports a large change's direction, and not its size. The other quantities are unchecked. No measured shift was compared for In. No measured shift was compared for Th.", "limits": "There is no silicon channel, gate metal or fixed charge, and the layer was put at the interface by hand. The potentials have no explicit long-range electrostatics. PET-MAD's energies favour large dipoles more than r²SCAN's do, so it probably exaggerates differences between layers. The slab's free faces can set its gap. The melt's height is fixed by an assumed volume for each oxide, which the added thickness mostly repeats.", "note": "This is one small glass. Its step scatters from glass to glass by 0.6 to 1.2 V, depending on the layer, so only the mean of many is a prediction. A state's shares are as the DFT code divides it among the atoms, and another division would give other shares.", "zero_of_the_shifts": "The blank only adds HfO₂ to HfO₂, which should shift nothing, yet its vacuum step lies 0.26 ± 0.05 V from that of the stack with no layer, for an unknown cause. So the zero of these shifts is unsure by about that much, and those from the blank were mostly more negative than the measured ones. This layer's mean shift is negative from the blank and positive from the stack with no layer, so the calculation doesn't show which way it moves a threshold.", "threshold_shift_of_all_cells_V": {"mean": -0.2, "standard_error": 0.065, "cells": 126, "mean_from_the_stack_with_no_layer": 0.063}, "r2SCAN": {"vacuum_step_hafnia_less_silica_eV": -1.527, "slab_gap_eV": 3.81, "highest_filled_state_shares": {"O": 0.87, "Si": 0.01, "Hf": 0.0, "Th": 0.1, "In": 0.01}, "lowest_empty_state_shares": {"O": 0.49, "Si": 0.01, "Hf": 0.24, "Th": 0.07, "In": 0.19}, "threshold_shift_V": -0.175, "largest_force_left_eV_per_angstrom": 0.088, "dopants": {"In": {"effective_coordination_number": 5.51, "oxygen_bond_angstrom": 2.15, "share_of_its_oxygens_on_Si": 0.38, "share_of_its_oxygens_on_Hf": 0.62}, "Th": {"effective_coordination_number": 5.37, "oxygen_bond_angstrom": 2.332, "share_of_its_oxygens_on_Si": 0.5, "share_of_its_oxygens_on_Hf": 0.55}}, "Si_O_Si_bridges": 38, "oxygens_on_one_Si": 19, "O_O_bonds": 0}, "structure_from_the_learned_potentials": {"cell_angstrom": [10.5, 10.5, 29.0], "elements": "O O O O O Si Si Si Si O Si Si O O O O O O O O Si Si O O Si Si O O O O Si O O Si Si O O Si O O Si Si Si Si O Si O O O O O O Si Si O O O Si O O O O O Si O O O O O Si O O Hf O Hf Hf Hf Hf O O O O O O O O O O O Hf O O O O O O O O O O O O O O Hf Hf Hf O O O O O Hf Hf Hf O O O O O Hf Hf Hf Hf Hf Hf O Hf O Hf Hf O O O O O Hf Hf O O Hf O O O O O O O O O O O O Th O O O Th Th In In In In O O Th", "tags": "0110100111100100111001010110001111000011111110111000011100000000001110012211112111212112212221211212122112122121212112121221222211221111212221121111111111111111111111", "positions_angstrom": [[1.5, 6.109, 8.34], [0.141, 1.802, 11.093], [10.217, 9.622, 11.58], [9.453, 1.032, 5.013], [10.256, 6.912, 11.939], [4.208, 8.184, 6.018], [9.647, 2.476, 5.808], [7.305, 8.478, 13.332], [0.405, 8.127, 11.17], [3.847, 9.501, 10.306], [8.122, 4.79, 9.192], [3.072, 6.487, 8.206], [7.533, 4.379, 7.709], [9.696, 3.684, 12.632], [8.498, 3.562, 5.394], [2.8, 2.696, 7.332], [2.232, 1.321, 9.666], [1.513, 2.136, 14.397], [6.407, 1.15, 13.491], [9.347, 2.106, 7.371], [7.524, 4.675, 6.123], [10.05, 3.524, 11.073], [7.769, 8.031, 7.452], [0.354, 5.342, 14.591], [6.704, 9.218, 7.481], [0.053, 6.722, 8.625], [7.505, 6.89, 12.891], [3.265, 4.152, 5.248], [8.193, 6.123, 5.738], [9.105, 8.671, 5.212], [1.913, 1.496, 11.268], [6.155, 6.67, 16.685], [9.217, 0.345, 9.461], [6.763, 0.504, 12.069], [9.963, 10.041, 5.524], [0.976, 9.902, 5.005], [5.645, 8.907, 6.296], [2.952, 1.328, 8.196], [5.811, 0.76, 10.765], [1.832, 0.306, 12.339], [1.852, 2.014, 16.006], [3.543, 8.032, 10.874], [9.564, 0.499, 10.984], [1.659, 6.424, 14.778], [0.835, 4.33, 10.646], [2.338, 2.895, 5.775], [8.302, 1.015, 11.792], [3.527, 6.767, 9.753], [9.471, 5.653, 9.039], [3.351, 7.867, 7.371], [0.69, 3.065, 5.643], [9.98, 10.101, 7.146], [4.397, 5.188, 5.886], [5.066, 10.34, 9.648], [5.986, 9.211, 8.94], [6.307, 8.606, 14.545], [5.934, 4.643, 5.683], [2.359, 10.478, 5.62], [3.961, 5.355, 7.454], [3.424, 9.337, 5.198], [2.252, 0.192, 7.252], [2.692, 1.472, 5.025], [4.458, 0.77, 8.46], [8.807, 7.499, 6.345], [10.143, 7.243, 7.208], [4.354, 6.725, 5.271], [0.163, 8.007, 9.59], [8.728, 3.538, 10.111], [6.993, 5.632, 9.898], [9.003, 0.622, 7.928], [7.481, 0.161, 7.498], [2.015, 8.073, 11.45], [3.94, 4.995, 23.566], [5.09, 3.244, 23.991], [8.264, 8.475, 19.949], [5.791, 10.282, 18.449], [7.335, 4.98, 16.535], [0.052, 10.357, 17.938], [10.34, 3.254, 23.995], [1.974, 10.234, 20.347], [9.213, 6.841, 19.413], [9.25, 3.318, 20.035], [2.648, 3.252, 23.942], [9.24, 1.522, 17.877], [5.41, 4.996, 22.177], [1.034, 4.935, 18.46], [6.538, 10.276, 16.583], [5.409, 8.497, 22.175], [10.336, 10.253, 23.99], [2.679, 1.609, 19.884], [7.895, 10.251, 23.941], [7.937, 8.501, 21.983], [5.411, 1.499, 22.172], [2.67, 2.752, 11.833], [2.645, 10.249, 23.938], [6.235, 4.837, 18.394], [6.788, 10.284, 20.242], [2.689, 1.504, 21.983], [1.415, 3.228, 20.366], [2.687, 8.503, 21.978], [1.918, 6.508, 16.354], [5.087, 10.248, 23.988], [5.085, 6.746, 23.99], [6.896, 9.376, 12.058], [4.888, 2.891, 17.812], [1.275, 10.254, 22.465], [0.002, 3.162, 18.487], [7.938, 5.0, 21.986], [10.336, 6.75, 23.991], [9.456, 10.011, 19.635], [7.893, 6.754, 23.941], [4.185, 1.012, 18.709], [6.529, 3.248, 22.465], [2.453, 5.017, 19.863], [1.279, 3.254, 22.467], [3.743, 3.498, 19.345], [9.546, 9.052, 16.785], [7.94, 1.503, 21.984], [8.428, 3.691, 15.297], [7.897, 3.251, 23.942], [5.559, 6.897, 18.58], [3.938, 8.497, 23.564], [9.188, 8.5, 23.569], [7.838, 4.809, 19.821], [6.525, 6.747, 22.466], [9.191, 5.0, 23.57], [2.644, 6.752, 23.934], [3.943, 1.497, 23.566], [1.244, 1.519, 18.528], [10.234, 3.281, 14.509], [6.526, 10.249, 22.465], [0.16, 8.503, 22.179], [1.507, 6.802, 20.392], [8.824, 4.66, 17.888], [3.713, 6.402, 19.15], [5.988, 3.45, 16.14], [9.192, 1.503, 23.57], [2.619, 8.388, 19.748], [0.161, 1.506, 22.179], [2.689, 4.998, 21.981], [1.274, 6.752, 22.462], [6.524, 1.753, 18.137], [6.714, 3.266, 20.409], [0.159, 5.002, 22.177], [3.313, 2.41, 16.562], [8.662, 6.542, 15.828], [2.765, 5.866, 13.792], [8.831, 8.862, 13.91], [4.832, 4.521, 11.822], [0.651, 3.081, 16.463], [0.944, 7.888, 14.399], [1.33, 0.416, 16.205], [1.25, 8.638, 18.321], [2.805, 4.939, 11.769], [6.707, 6.699, 20.294], [4.454, 8.762, 18.867], [4.575, 7.453, 11.927], [7.308, 1.591, 15.499], [0.509, 10.184, 14.123], [7.512, 8.386, 16.184], [6.097, 6.06, 11.62], [9.465, 6.743, 13.803], [8.047, 1.564, 19.796], [9.448, 1.296, 14.564], [7.02, 8.472, 18.361], [0.014, 6.77, 17.481]]}, "structure_after_r2SCAN": {"cell_angstrom": [10.5, 10.5, 29.0], "elements": "O O O O O Si Si Si Si O Si Si O O O O O O O O Si Si O O Si Si O O O O Si O O Si Si O O Si O O Si Si Si Si O Si O O O O O O Si Si O O O Si O O O O O Si O O O O O Si O O Hf O Hf Hf Hf Hf O O O O O O O O O O O Hf O O O O O O O O O O O O O O Hf Hf Hf O O O O O Hf Hf Hf O O O O O Hf Hf Hf Hf Hf Hf O Hf O Hf Hf O O O O O Hf Hf O O Hf O O O O O O O O O O O O Th O O O Th Th In In In In O O Th", "tags": "0110100111100100111001010110001111000011111110111000011100000000001110012211112111212112212221211212122112122121212112121221222211221111212221121111111111111111111111", "positions_angstrom": [[1.5, 6.109, 8.34], [0.107, 1.818, 11.112], [10.16, 9.622, 11.568], [9.453, 1.032, 5.013], [10.172, 6.963, 12.055], [4.208, 8.184, 6.018], [9.647, 2.476, 5.808], [7.212, 8.538, 13.38], [0.334, 8.108, 11.203], [3.848, 9.476, 10.331], [8.114, 4.769, 9.205], [3.072, 6.487, 8.206], [7.533, 4.379, 7.709], [9.594, 3.633, 12.698], [8.498, 3.562, 5.394], [2.8, 2.696, 7.332], [2.228, 1.329, 9.681], [1.256, 2.102, 14.518], [6.33, 1.17, 13.497], [9.347, 2.106, 7.371], [7.524, 4.675, 6.123], [10.014, 3.528, 11.144], [7.769, 8.031, 7.452], [0.103, 5.324, 14.766], [6.704, 9.218, 7.481], [0.04, 6.699, 8.624], [7.384, 6.94, 12.969], [3.265, 4.152, 5.248], [8.193, 6.123, 5.738], [9.105, 8.671, 5.212], [1.883, 1.486, 11.295], [5.819, 6.629, 16.796], [9.205, 0.369, 9.464], [6.705, 0.528, 12.079], [9.963, 10.041, 5.524], [0.976, 9.902, 5.005], [5.645, 8.907, 6.296], [2.952, 1.328, 8.196], [5.776, 0.781, 10.757], [1.736, 0.307, 12.374], [1.545, 1.964, 16.142], [3.492, 8.01, 10.888], [9.53, 0.514, 10.989], [1.439, 6.39, 14.967], [0.789, 4.39, 10.796], [2.338, 2.895, 5.775], [8.259, 1.003, 11.801], [3.526, 6.771, 9.75], [9.468, 5.615, 9.016], [3.351, 7.867, 7.371], [0.69, 3.065, 5.643], [9.98, 10.101, 7.146], [4.397, 5.188, 5.886], [5.051, 10.33, 9.652], [5.982, 9.21, 8.941], [6.197, 8.72, 14.573], [5.934, 4.643, 5.683], [2.359, 10.478, 5.62], [3.961, 5.355, 7.454], [3.424, 9.337, 5.198], [2.252, 0.192, 7.252], [2.692, 1.472, 5.025], [4.458, 0.77, 8.46], [8.807, 7.499, 6.345], [10.143, 7.243, 7.208], [4.354, 6.725, 5.271], [0.088, 7.955, 9.627], [8.73, 3.525, 10.132], [6.99, 5.602, 9.939], [9.003, 0.622, 7.928], [7.481, 0.161, 7.498], [1.954, 8.047, 11.438], [3.601, 4.942, 23.715], [4.751, 3.191, 24.14], [7.907, 8.421, 20.09], [5.431, 10.224, 18.598], [7.021, 4.926, 16.624], [-0.312, 10.297, 18.054], [10.001, 3.201, 24.144], [1.626, 10.18, 20.495], [8.843, 6.784, 19.537], [8.901, 3.273, 20.162], [2.309, 3.199, 24.09], [8.89, 1.473, 17.98], [5.071, 4.943, 22.326], [0.668, 4.882, 18.606], [6.165, 10.236, 16.728], [5.07, 8.444, 22.323], [9.997, 10.2, 24.139], [2.326, 1.557, 20.021], [7.555, 10.198, 24.089], [7.597, 8.448, 22.132], [5.072, 1.446, 22.321], [2.627, 2.739, 11.887], [2.306, 10.196, 24.086], [5.898, 4.799, 18.509], [6.426, 10.216, 20.404], [2.35, 1.451, 22.131], [1.068, 3.174, 20.516], [2.348, 8.45, 22.127], [1.646, 6.446, 16.554], [4.748, 10.195, 24.136], [4.746, 6.693, 24.138], [6.801, 9.396, 12.08], [4.582, 2.834, 17.971], [0.936, 10.201, 22.613], [-0.344, 3.106, 18.614], [7.599, 4.947, 22.134], [9.997, 6.697, 24.14], [9.09, 9.964, 19.765], [7.554, 6.701, 24.089], [3.841, 0.972, 18.859], [6.189, 3.195, 22.614], [2.093, 4.965, 20.003], [0.939, 3.201, 22.615], [3.377, 3.457, 19.456], [9.144, 8.978, 16.974], [7.601, 1.45, 22.133], [8.138, 3.65, 15.383], [7.558, 3.198, 24.091], [5.196, 6.839, 18.708], [3.598, 8.444, 23.712], [8.849, 8.448, 23.717], [7.492, 4.771, 19.943], [6.185, 6.694, 22.615], [8.852, 4.947, 23.718], [2.304, 6.7, 24.082], [3.604, 1.444, 23.715], [0.886, 1.457, 18.676], [9.963, 3.263, 14.617], [6.187, 10.196, 22.614], [-0.18, 8.45, 22.327], [1.152, 6.752, 20.539], [8.477, 4.607, 17.999], [3.364, 6.359, 19.328], [5.723, 3.34, 16.291], [8.852, 1.45, 23.718], [2.255, 8.335, 19.884], [-0.178, 1.453, 22.327], [2.35, 4.945, 22.129], [0.934, 6.699, 22.611], [6.192, 1.685, 18.336], [6.364, 3.234, 20.554], [-0.18, 4.949, 22.325], [2.999, 2.358, 16.709], [8.346, 6.508, 15.917], [2.553, 5.837, 13.983], [8.739, 8.919, 13.922], [4.814, 4.541, 11.989], [0.337, 3.022, 16.59], [0.737, 7.864, 14.582], [1.002, 0.375, 16.325], [0.877, 8.587, 18.458], [2.772, 4.935, 11.948], [6.339, 6.647, 20.435], [4.088, 8.708, 18.996], [4.467, 7.393, 11.977], [7.066, 1.515, 15.598], [0.331, 10.214, 14.146], [7.146, 8.328, 16.329], [6.054, 6.065, 11.635], [9.318, 6.787, 13.908], [7.692, 1.514, 19.936], [9.201, 1.273, 14.675], [6.651, 8.416, 18.51], [-0.325, 6.714, 17.594]]}, "run_times": ["melt and quench of 2 cells with the learned potential PET-MAD, 64 runs (166 atoms): 2,127 to 7,478 s each on 4 vCPUs (AMD EPYC, Intel Xeon).", "r²SCAN relaxation, 128 runs (166 atoms): 109 to 1,569 s each on 16 vCPUs (AMD EPYC, Intel Xeon).", "HSE06 single point, 4 runs (166 atoms): 486 to 1,029 s each on 16 vCPUs (AMD EPYC, Intel Xeon)."]}